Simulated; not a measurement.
{"formula": "UCr4C4", "space_group": "I4/m", "property": "Bader charges", "method": {"name": "r²SCAN, with Bader's analysis of the density", "program": "our DFT code", "known_error": "In our tests on over 100 crystals, our DFT code's and VASP's mean charges of an element differed by 0.01 e in the median, and by about 0.3 e at most, in perchlorates, where our DFT code's match a calculation with all the electrons."}, "notes": ["A Bader charge is not an oxidation state: in a salt it's usually smaller, and in an alloy it also counts how the atoms share the space.", "Our own script averages the atoms' charges, and gives any maximum of the density on a bond between two like atoms of a non-metal or metalloid to those atoms.", "Electrons between the atoms, as in an electride, count as an atom's unless the density has a maximum there.", "The values leave out spin–orbit coupling.", "The remaining notes are on the crystal's structure and ground state.", "A partly filled 5f shell has several states in r²SCAN, and a calculation can end in one that is up to 0.1 eV per atom above the lowest, with another gap and another ranking of the magnetic orders. In our tests, r²SCAN's volumes for metals with moments on uranium ran from 4% too small to 7% too large. In our tests against measurement, r²SCAN bound uranium's carbides too weakly, by 0.05 to 0.3 eV per atom, and most where they have least carbon.", "DFT can miss strong correlation in the 5f bands of uranium, so the real states at the Fermi level may be quite different.", "r²SCAN can give a metal moments that are too large, or that the real one lacks, and can choose the wrong order."], "caution": "The crystal's structure or ground state is in some doubt; see the notes after the results.", "structure": {"cell": {"a": 7.907, "c": 3.127}, "sites": [["U", "2a", 0, 0, 0], ["Cr", "8h", 0.1768, 0.3661, 0], ["C", "8h", 0.2607, 0.5973, 0]], "relaxed_in": "r²SCAN", "starting_structure": "a calculated one from the Materials Project"}, "values": {"mean_charges_e": {"U": 1.8, "Cr": 1.14, "C": -1.59}, "mean_basin_volumes_Å3": {"U": 16.4, "Cr": 9.4, "C": 10.9}}, "ground_state": {"method": "r²SCAN", "program": "our DFT code", "energy_above_hull_meV_per_atom": 0, "magnetic_order": "antiferromagnetic"}, "notes_on_the_results": {"notes": ["The remaining notes are on the crystal's structure and ground state.", "The ground state's moments on uranium are the spins alone, without the orbital moments that spin–orbit coupling brings. The real moments on uranium, and their order, may be quite different, and in many such metals they vanish.", "In its magnetic order, a distortion shifts atoms by up to 0.02 Å, which is averaged out in the structure that is given.", "Spin–orbit coupling takes the ground state's density of states at the Fermi level from 0.37 to 0.48 per eV per atom."]}, "run_times": {"this_property": ["Our DFT code, r²SCAN single point with Bader charges (18 atoms, 648 k-points, spin-polarised): 1.8 min on 16 vCPUs (AMD EPYC)."]}}